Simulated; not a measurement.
{"formula": "Al4TiO8", "space_group": "C2/m", "property": "point defect", "of": {"defect": "Cl on O's site", "site": ["O", "4i", 0.439, 0, 0.0834]}, "method": {"name": "HSE06 supercell at one k-point, with the atoms held where r²SCAN left them after a search in PBEsol, and corrected for its size", "program": "VASP 6.6.1, with our DFT code for the band gap and the permittivities, and pydefect 0.10.1 for the correction", "known_error": "Twenty donors' levels were 0.13 eV from measured ones on average, but the eight deeper than 0.1 eV were 0.3 off and the worst 1.2."}, "notes": ["Only the nearest neighbours are listed, so longer bonds may be left out.", "In such a compound of Ti, HSE06's gap may be too wide as well as too narrow, and the levels' depths err with it.", "The remaining notes are on the crystal's structure and ground state.", "The gap in r²SCAN is typically 20 to 30% too narrow, by our tests."], "caution": "Some of these results are doubtful; see the notes after them.", "values": {"host_band_gap_eV": 4.17, "stable_charges": [1, 0], "further_charges_may_be_stable": true, "transition_levels": [{"charges": "+1/0", "above_valence_band_eV": 3.38, "below_conduction_band_eV": 0.79}]}, "structure": {"cell": {"a": 11.724, "b": 2.935, "c": 9.248, "beta": 123.82}, "sites": [["Al", "4i", 0.238, 0, 0.6323], ["Al", "4i", 0.4631, 0, 0.2892], ["Ti", "2a", 0, 0, 0], ["O", "4i", 0.1047, 0, 0.6846], ["O", "4i", 0.1702, 0, 0.2259], ["O", "4i", 0.3564, 0, 0.5435], ["O", "4i", 0.439, 0, 0.0834]], "relaxed_in": "r²SCAN", "starting_structure": "a calculated one, made by putting other elements into a structure from the Materials Project or the Crystallography Open Database and relaxing it with the learned potential PET-OMat"}, "ground_state": {"method": "r²SCAN", "program": "our DFT code", "energy_above_hull_meV_per_atom": 21, "magnetic_order": "none"}, "notes_on_the_results": {"notes": ["Charges from +1 to −1 were calculated, in a supercell of 104 atoms whose images lie 11.0 Å apart. There, at one mean-value k-point, away from Γ, VASP relaxed twelve defect structures with PBEsol, and then, with r²SCAN, the best at each charge that the defect held. A relaxation stops, often at its first step in the second functional, once it is predicted to gain under 4 meV more in the first or 8 meV in the second, and that gain is counted. One that runs out of steps may have up to 50 meV left. The size correction (after Kumagai and Oba) uses a static permittivity of 8 to 43 by axis. Of three sites it is on the one that is lowest at a charge of +1, by 0.43 and 0.65 eV in PBEsol. Its other charges were started only there, and on another site its levels may differ. Of the four sites that O has, only three were calculated.", "VASP then ran HSE06 on two of the defect's structures and on the perfect cell, with the atoms held. Those are the states that were stable in r²SCAN or might become so, and the hybrid hasn't tested any other charge. The valence-band top is the perfect cell's highest level, moved by r²SCAN's step from its k-point to the true top, and the gap of 4.2 eV is HSE06's by our DFT code.", "As the Fermi level rises through the gap, the defect's charge goes from +1 to 0. (+1/0) lies 3.38 eV above the valence-band top and 0.79 eV below the conduction-band bottom. No negative state was found to be stable in the gap (but no starting structure put a second electron into the first one's distortion).", "Counting from the valence-band top, the study from r²SCAN's energies, in the same gap, has (+1/0) at 3.01 eV. That study's energy at a charge of 0 isn't plain r²SCAN's, whose self-interaction tends to spread a carrier. The trapped electron's energy is taken from its orbital, as calculated in the same structure without that carrier.", "At a charge of +1, it has 1 Al at 2.17 Å and 2 Ti at 2.52 Å, where O had 1 Al at 1.76 Å and 2 Ti at 1.97 Å, and lies 0.7 Å off the site. At a charge of 0, with one unpaired electron and 84% of the atoms' spin on two Ti, it has 1 Al at 2.15 Å and 2 Ti at 2.53 Å, where O had 1 Al at 1.76 Å and 2 Ti at 1.97 Å, and lies 0.7 Å off the site.", "With self-interaction taken out, the study in r²SCAN traps an electron 1.17 eV from the conduction-band bottom, at a charge of 0. Methods can differ by half an eV or more on such a carrier, even on one structure.", "At a charge of −1 the extra electrons spread widely from each of the search's usual starting structures that settled in PBEsol, whose conduction band lies too low. So four distorted starting structures were relaxed again at a k-point where that band lies 0.31 eV higher. None gave a settled structure with those electrons localised in the gap. A DX centre isn't ruled out."]}, "run_times": {"this_property": ["Our DFT code, r²SCAN single point (13 atoms, 80 k-points): 6 s on 4 vCPUs (Intel Xeon 6975P-C).", "Our DFT code, HSE06 single point with band energies (13 atoms, 108 k-points, bands at 3 k-points): 63 s on 16 vCPUs (AMD EPYC).", "Our DFT code, r²SCAN single point with band energies (13 atoms, 144 k-points, bands at 4 k-points): 9 s on 4 vCPUs (AMD EPYC).", "Our DFT code, r²SCAN DFPT Γ-point phonons, permittivity and Born charges with their ground state (13 atoms, 108 k-points, further k-points of its own for the field's response): 40 s on 4 vCPUs (Intel Xeon 6975P-C).", "pydefect, finite-size charge corrections, 17 runs: 2 to 3 s each on 4 vCPUs (AMD EPYC), summing to 48 s.", "Its runs, timed or not, include those on the perfect crystal, and the semilocal search for the defect's structures."]}}